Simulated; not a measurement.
{"formula": "C11H15N3O4S", "space_group": "P-1", "property": "relaxed structure and formation energy", "method": {"name": "r²SCAN+rVV10", "program": "dft", "known_error": "On molecular and organic crystals with hydrogen in our tests, none with a Hubbard U, it put 14 formation energies 0.1 eV per atom below their measured enthalpies, and made volumes 5% too small, on average. Its competing phases and elements may have used any of our builds. Put on one zero, their energies agreed within 0.13 meV per atom in nine of ten, but about one magnetic run in fifty ended in another state."}, "notes": ["The hull is built from a list of measured and predicted phases of these elements, in the same method. Most of those were relaxed by a learned potential and then loosely by DFT, which in a few left the potential's cell as it was.", "The formation energy leaves out zero-point energy, which matters with so much hydrogen.", "The cohesive energy is relative to free atoms, and not to free molecules.", "An organic compound can lie far above the hull and still keep, since its bonds change only over high barriers.", "The groups are judged by their atoms' distances, and leave out bonds to metals.", "A label such as C1 counts that element's sites, in the structure's order.", "The formation energy is relative to graphite, H₂ molecules, O₂ molecules, N₂ molecules and orthorhombic S₈.", "Our list of phases has no other structure of this formula, so none was compared.", "In a crystal of molecules, the gap in r²SCAN+rVV10 was typically 35 to 45% narrower than by G₀W₀ in our tests."], "structure": {"cell": {"a": 6.043, "b": 10.142, "c": 11.544, "alpha": 113.57, "beta": 101.02, "gamma": 92.12}, "sites": [["C", "2i", 0.0346, 0.1122, 0.4308], ["C", "2i", 0.0053, 0.6193, 0.1924], ["C", "2i", 0.0984, 0.6375, 0.9252], ["C", "2i", 0.1591, 0.4978, 0.885], ["C", "2i", 0.125, 0.3373, 0.1085], ["C", "2i", 0.1351, 0.9884, 0.6918], ["C", "2i", 0.2266, 0.5928, 0.2269], ["C", "2i", 0.2658, 0.8942, 0.8501], ["C", "2i", 0.2896, 0.4538, 0.1853], ["C", "2i", 0.3746, 0.6751, 0.5839], ["C", "2i", 0.4555, 0.8345, 0.6718], ["H", "2i", -0.0376, 0.7288, 0.2247], ["H", "2i", 0.045, 0.8392, 0.4871], ["H", "2i", 0.0461, 0.0486, 0.7666], ["H", "2i", 0.1178, 0.1994, 0.4155], ["H", "2i", 0.1654, 0.052, 0.4573], ["H", "2i", 0.1362, 0.953, 0.8962], ["H", "2i", 0.1725, 0.2286, 0.0737], ["H", "2i", 0.2273, 0.6612, 0.507], ["H", "2i", 0.2386, 0.0661, 0.6741], ["H", "2i", 0.332, 0.4793, 0.9141], ["H", "2i", 0.3286, 0.6166, 0.6389], ["H", "2i", 0.389, 0.1541, 0.2573], ["H", "2i", 0.4639, 0.4367, 0.2118], ["H", "2i", 0.5115, 0.6259, 0.5389], ["H", "2i", 0.4912, 0.8947, 0.616], ["O", "2i", 0.1993, 0.9076, 0.0895], ["O", "2i", 0.3433, 0.837, 0.3517], ["O", "2i", 0.4032, 0.3109, 0.6651], ["O", "2i", 0.4987, 0.7445, 0.08], ["N", "2i", 0.2893, 0.9078, 0.7443], ["N", "2i", 0.3903, 0.815, 0.8972], ["N", "2i", 0.4013, 0.7149, 0.31], ["S", "2i", 0.3106, 0.7897, 0.0133]], "relaxed_in": "r²SCAN+rVV10", "before_relaxation": {"source": "a measured one from the Crystallography Open Database", "space_group": "P-1", "cell": {"a": 6.366, "b": 10.293, "c": 12.008, "alpha": 115.15, "beta": 102.37, "gamma": 92.03}, "sites": [["C", "2i", 0.0343, 0.0977, 0.4076], ["C", "2i", 0.0352, 0.6197, 0.2006], ["C", "2i", 0.0757, 0.6355, 0.9216], ["C", "2i", 0.1274, 0.4956, 0.8759], ["C", "2i", 0.1377, 0.3391, 0.105], ["C", "2i", 0.1483, 0.9902, 0.7054], ["C", "2i", 0.2458, 0.5925, 0.2282], ["C", "2i", 0.2539, 0.888, 0.852], ["C", "2i", 0.2998, 0.4543, 0.1805], ["C", "2i", 0.3449, 0.6701, 0.5909], ["C", "2i", 0.4331, 0.8235, 0.6823], ["H", "2i", 0.003, 0.719, 0.232], ["H", "2i", 0.0229, 0.8469, 0.5212], ["H", "2i", 0.095, 0.059, 0.778], ["H", "2i", 0.1176, 0.1623, 0.3893], ["H", "2i", 0.1258, 0.0345, 0.4277], ["H", "2i", 0.149, 0.946, 0.8954], ["H", "2i", 0.174, 0.245, 0.074], ["H", "2i", 0.2247, 0.6675, 0.5258], ["H", "2i", 0.244, 0.045, 0.685], ["H", "2i", 0.266, 0.479, 0.895], ["H", "2i", 0.2968, 0.6207, 0.6351], ["H", "2i", 0.433, 0.168, 0.251], ["H", "2i", 0.444, 0.443, 0.196], ["H", "2i", 0.4564, 0.6232, 0.5528], ["H", "2i", 0.481, 0.885, 0.636], ["O", "2i", 0.189, 0.9064, 0.0824], ["O", "2i", 0.3696, 0.8348, 0.3602], ["O", "2i", 0.3943, 0.3104, 0.6719], ["O", "2i", 0.4621, 0.7407, 0.0724], ["N", "2i", 0.2796, 0.9006, 0.7519], ["N", "2i", 0.3606, 0.8047, 0.8951], ["N", "2i", 0.4197, 0.7143, 0.3114], ["S", "2i", 0.2858, 0.7857, 0.008]]}}, "values": {"formation_energy_eV_per_atom": -0.195, "energy_above_hull_meV_per_atom": 306, "cohesive_energy_eV_per_atom": 4.57, "band_gap_eV": 2.4, "gap_is_direct": false, "least_direct_gap_eV": 2.41, "density_g_per_cm3": 1.5, "volume_Å3_per_atom": 9.29, "magnetic_order": "none", "covalent_groups_of_non_metals_per_formula_unit": {"C11H15N3O4S": 1}, "dimensions_of_bonding": 0, "is_polar": false, "nearest_neighbours_Å": {"C–H": 1.08, "O–N": 1.23, "C–N": 1.31, "C–C": 1.38, "O–S": 1.44}, "neighbours": {"C1 and C10": "3 H at 1.09 Å and 1 C at 1.52 Å", "C2, C4, C5 and C9": "1 H at 1.08 Å and 2 C at 1.38 to 1.39 Å (C–C–C 119°)", "C3": "2 C at 1.39 Å (122° apart) and 1 S at 1.78 Å", "C6 and C11": "2 H at 1.09 Å (108° apart), 1 N at 1.46 Å and 1 C at 1.52 Å (N–C–C 112 to 113°)", "C7": "2 C at 1.39 Å and 1 N at 1.46 Å", "C8": "1 H at 1.09 Å and 2 N at 1.31 and 1.32 Å (N–C–N 122°)", "H1, H2, H3, H4, H5, H6, H7, H8, H9, H10, H11, H12, H13, H14 and H15": "1 C at 1.08 to 1.09 Å", "O1 and O4": "1 S at 1.44 to 1.45 Å", "O2 and O3": "1 N at 1.23 Å", "N1": "3 C (1 at 1.31 and 2 at 1.46 Å)", "N2": "1 C at 1.32 Å and 1 S at 1.61 Å (C–N–S 115°)", "N3": "2 O at 1.23 Å (124° apart) and 1 C at 1.46 Å", "S": "2 O at 1.44 and 1.45 Å (118° apart), 1 N at 1.61 Å and 1 C at 1.78 Å"}, "lowest_mixture_of_other_formulas": [{"formula": "(NH4)2CO3·H2O", "space_group": "Pnma", "share_of_atoms": 0.417, "formation_energy_eV_per_atom": -0.855, "structure_is_from": "OQMD"}, {"formula": "C", "share_of_atoms": 0.299}, {"formula": "(NH4)2S", "space_group": "Fm-3m", "share_of_atoms": 0.189, "formation_energy_eV_per_atom": -0.377, "structure_is_from": "OQMD"}, {"formula": "H2O", "space_group": "R-3", "share_of_atoms": 0.059, "formation_energy_eV_per_atom": -1.067, "structure_is_from": "the Materials Project"}, {"formula": "(NH4)2S5", "space_group": "P2_1/c", "share_of_atoms": 0.037, "formation_energy_eV_per_atom": -0.3, "structure_is_from": "the Materials Project"}], "energy_above_that_mixture_meV_per_atom": 306}, "measured": ["Measured at 291 K: a = 6.366 Å, b = 10.293 Å, c = 12.008 Å, α = 115.15°, β = 102.37° and γ = 92.03° (Chem. Commun., 2009; COD 7105074). The relaxed volume is 8.3% smaller. In the measured cell, the relaxed fractional coordinates put every atom but H within 0.26 Å of its measured place, and every H within 0.44 Å. A measured place of H is often rough, above all where it was found with X-rays, which hardly see H and put it too near the atom that it is bonded to."], "notes_on_the_results": {"notes": ["DFT reaches this structure both by itself and after a learned potential has taken the relaxation's first steps. No distortion of lower symmetry was looked for, except any that an order of spins or orbitals brings, so the crystal may be unstable against one.", "Its volume ends 8% smaller than in the measured structure from which it began. The calculation leaves out thermal and zero-point expansion.", "The strongest bonds, judged by their lengths, form separate C₁₁H₁₅O₄N₃S groups, and the shortest contact between those is H–H at 2.19 Å. Between atoms other than H it is O–N at 2.95 Å.", "No moments survive from a start with parallel spins.", "The band gap is indirect, from the zone-boundary point k = (0.5, 0.5, −0.5) to the zone-boundary point k = (0.5, −0.5, 0). The least direct gap lies at the zone-boundary point k = (0.5, 0.5, −0.5). Here k is in the reciprocal axes of the conventional cell."]}, "run_times": {"relaxation_and_ground_state": ["The learned potential PET-MAD, first guess at the structure, which DFT may not use (68 atoms): 41 s on 4 vCPUs (Intel Xeon).", "r²SCAN+rVV10 single point, 2 runs (68 atoms, 16 k-points, spin-polarised): 17 to 21 s each on 16 vCPUs (AMD EPYC).", "r²SCAN+rVV10 relaxation, 3 runs (68 atoms): from 27 s (12 k-points, 12 steps) to 40 s (16 k-points, 14 steps) on 16 vCPUs (AMD EPYC), summing to 94 s.", "r²SCAN+rVV10 single point with band energies, 2 runs (68 atoms, 16 k-points): 13 s (bands at 14 k-points) and 23 s (bands at 54 k-points) on 16 vCPUs (AMD EPYC).", "Together these used 48 vCPU-minutes."]}}